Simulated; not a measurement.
{"layers_of": "CHC", "formula": "C2H", "series": "Only the coverage changes.", "face": "Ru(10-11)", "about": "Part of a network of reactions for the thermal atomic layer deposition of Ru on itself. The slab was cut from the crystal at rev-vdW-DF2's lattice (a = 2.711, c = 4.276 Å), and is 6.5 Å thick, with its lowest 50% of atoms held. In rev-vdW-DF2 its surface energy is 10% above that of the lowest face that was tried, (0001). In rev-vdW-DF2's tests of this slab with Cl, CO and an adatom, a finer k-mesh than the energies' moved an energy of adsorption by up to 0.02 eV (1.0%), a wider cell (where the site was the same) by 0.008 eV (0.4%), and more held layers by 0.09 eV (4.8%), where the percentages are of those energies' mean size.", "method": "Plane-wave PAW DFT in our DFT code. rev-vdW-DF2 made the structures and vibrations, from starts that learned potentials proposed, and r²SCAN+rVV10, optB88-vdW and RPBE are single points on those structures. optB88-vdW is close kin to rev-vdW-DF2, so their agreement shows little. RPBE has no dispersion, so it binds large fragments too weakly, to the slab and to each other. A star marks what is adsorbed. Energies are electronic, with no zero-point energy unless they say so. PET-MAD ran with D3 dispersion. The slab is Ru56, with its lowest 28 atoms held, in a cell of 0.93 nm² by 25 Å, with a dipole correction. Its k-mesh is 2×2 shifted for structures and 3×3 for energies, which are extrapolated from a Gaussian smearing of 0.2 eV. Each energy had a search for lower electronic states. rev-vdW-DF2's also tested for a magnet, and the other methods have spin only where it found one. Each layer is the lowest that was found with every copy whole and touching the slab, and with no atom of the slab over about 1.8 Å from its site. It has to repeat with the cell, so an order that doesn't fit is missed. Copies may not come within bonding distance, of about 1.25 single bonds, except by metal, Si or B atoms, or as bare P. Nothing here tests a layer against breaking up, or against a compound of the film.", "known_errors": ["Against 9 binding energies of H, O and small molecules on Ru, Rh and Ir, derived from measurements, the mean absolute error was 0.33 eV (29% of the mean size) in rev-vdW-DF2, 0.49 (43%) in r²SCAN+rVV10, 0.33 (29%) in optB88-vdW and 0.29 (25%) in RPBE. In rev-vdW-DF2, all of them were too strong. RPBE's error is mostly that of NH₃ and two alkanes, which it binds too weakly or not at all. In rev-vdW-DF2, 7 differences between them of over 0.2 eV (0.61 on average) were 25% off, and 100% had the right sign. So rev-vdW-DF2 missed our pass mark (0.2 eV and 25%, with differences under 50% off and 85% right in sign). Trends between faces are barely tested. No measured case had a halogen, a precursor or a large ligand, or was on Mo or a compound.", "Against the 7 densest layers seen in vacuum on Ru and Rh, the mean absolute error was 0.10 of a layer (17% of the mean size) in rev-vdW-DF2, 0.14 (23%) in r²SCAN+rVV10, 0.10 (17%) in optB88-vdW and 0.08 (14%) in RPBE. Ours end where one more molecule binds by under 30 kT, partly at assumed temperatures, and Cl's and Br's were 56% and 31% too dense in rev-vdW-DF2, though slow sticking may limit the measured ones. Against 2 measured falls of binding with coverage on Ru, the mean absolute error was 0.18 eV (41% of the mean size) in rev-vdW-DF2, 0.15 (34%) in r²SCAN+rVV10, 0.18 (40%) in optB88-vdW and 0.07 (16%) in RPBE. So rev-vdW-DF2 met our pass mark (20% in the layers, and 0.2 eV and 50% in the falls). No measured case was of a large ligand, or on Mo or a compound.", "For 42 random fragments and faces, a search twice as long from another seed differed by 0.010 eV a copy on average over 216 counts (4% of their mean change with coverage), and 0.24 at worst, where no atom of the slab had moved by over 0.8 Å. Where one had, it was 0.037 eV a copy on average over 69 counts (11% of their mean change with coverage), and 0.23 at worst.", "In 54 random cases with no spin in the narrower cells, VASP's r²SCAN+rVV10 gave the changes in a copy's mean energy with coverage within 0.011 eV of this program's on average (2.4% of their mean size), and 0.05 eV at worst."], "search": "At each count the learned potential PET-MAD began 64 to 96 relaxations, of ordered and random arrangements and of changes to the lowest. Another learned potential also ranked the lowest, with short anneals. DFT relaxed up to 4 of each count, and a lower one may exist.", "reaction": "2 CH4(g) → CHC* + 3.5 H2(g)", "how_to_read": "A further copy's energy is the mean for those added since the row before. Structures have z from the clean slab's highest atom. Distances between copies leave out H. Only the last listed copy vibrates, with everything else still, and it needn't be a typical one.", "clean_face_in_rev-vdW-DF2": {"sides_Å": [[9.76, 0.0], [-4.88, 9.49]], "repeats_of_its_smallest_cell": 7, "work_function_eV": 5.2, "highest_atoms_Å": "Ru 1.23 8.14 -2.28; Ru 1.23 5.43 -2.28; Ru 6.10 6.79 -2.28; Ru 1.23 2.72 -2.28; Ru 6.10 4.07 -2.28; Ru 1.23 0.01 -2.28; Ru 6.10 1.36 -2.28; Ru 3.48 6.78 -1.94; Ru 3.48 4.07 -1.94; Ru -1.40 5.43 -1.94; Ru 3.48 1.36 -1.94; Ru -1.40 2.72 -1.94; Ru -1.40 8.14 -1.94; Ru 8.35 0.00 -1.94; Ru 0.13 6.78 -0.28; Ru 0.13 4.07 -0.28; Ru 5.01 5.43 -0.28; Ru 0.13 1.36 -0.29; Ru 5.01 2.72 -0.28; Ru 5.01 8.14 -0.29; Ru 5.01 0.01 -0.28; Ru 2.35 8.14 0.00; Ru 2.35 5.43 0.00; Ru -2.53 6.78 0.00; Ru 2.35 2.72 0.00; Ru 7.22 4.07 0.00; Ru 2.35 0.01 0.00; Ru 7.22 1.36 0.00"}, "layers": [{"copies": 1, "per_nm²": 1.1, "each_further_copy_eV": {"rev-vdW-DF2": 1.5, "r²SCAN+rVV10": 1.64, "optB88-vdW": 1.66, "RPBE": 2.25, "range": "0.75 eV, 43% of their mean size (0.16 eV without RPBE)", "signs": "agree"}, "in_rev-vdW-DF2": {"copies_by_their_bonds": {"C to 2 Ru; C to 4 Ru": 1}, "bonds_to_the_slab_Å": {"C–Ru": "2.12 to 2.18"}, "mean_bader_charge_e": -0.78, "work_function_eV": 4.97, "largest_move_of_a_slab_atom_Å": 0.06, "the_last_copy's_wavenumbers_cm-1": "236 270 362 403 459 685 874 1208 3080", "structure_Å": "C 3.74 6.77 0.86; C 5.02 6.79 1.41; H 5.38 6.79 2.44"}}, {"copies": 2, "per_nm²": 2.2, "each_further_copy_eV": {"rev-vdW-DF2": 1.49, "r²SCAN+rVV10": 1.66, "optB88-vdW": 1.6, "RPBE": 2.24, "range": "0.75 eV, 43% of their mean size (0.17 eV without RPBE)", "signs": "agree"}, "mean_of_all_copies_eV": {"rev-vdW-DF2": 1.5, "r²SCAN+rVV10": 1.65, "optB88-vdW": 1.63, "RPBE": 2.25}, "in_rev-vdW-DF2": {"copies_by_their_bonds": {"C to 2 Ru; C to 4 Ru": 2}, "bonds_to_the_slab_Å": {"C–Ru": "2.05 to 2.31"}, "to_the_nearest_other_copy_Å": "3.84", "mean_bader_charge_e": -0.74, "work_function_eV": 4.79, "largest_move_of_a_slab_atom_Å": 0.16, "the_last_copy's_wavenumbers_cm-1": "236 273 367 398 459 683 875 1219 3084", "structure_Å": "C -1.09 7.94 0.95; C -1.02 9.18 1.54; H -0.88 9.55 2.56; C 3.74 6.78 0.85; C 5.01 6.83 1.40; H 5.36 6.85 2.43"}}, {"copies": 3, "per_nm²": 3.2, "each_further_copy_eV": {"rev-vdW-DF2": 1.52, "r²SCAN+rVV10": 1.66, "optB88-vdW": 1.68, "RPBE": 2.28, "range": "0.76 eV, 43% of their mean size (0.16 eV without RPBE)", "signs": "agree"}, "mean_of_all_copies_eV": {"rev-vdW-DF2": 1.5, "r²SCAN+rVV10": 1.65, "optB88-vdW": 1.65, "RPBE": 2.26}, "in_rev-vdW-DF2": {"copies_by_their_bonds": {"C to 2 Ru; C to 4 Ru": 3}, "bonds_to_the_slab_Å": {"C–Ru": "2.05 to 2.30"}, "to_the_nearest_other_copy_Å": "3.87 to 4.83", "mean_bader_charge_e": -0.75, "work_function_eV": 4.58, "largest_move_of_a_slab_atom_Å": 0.15, "the_last_copy's_wavenumbers_cm-1": "241 273 368 401 460 677 875 1222 3084", "structure_Å": "C 3.71 1.33 0.88; C 5.00 1.34 1.40; H 5.37 1.35 2.43; C 3.81 6.57 0.95; C 3.88 7.81 1.55; H 4.04 8.18 2.56; C -1.16 5.43 0.86; C 0.12 5.49 1.40; H 0.48 5.49 2.43"}}, {"copies": 4, "per_nm²": 4.3, "each_further_copy_eV": {"rev-vdW-DF2": 1.99, "r²SCAN+rVV10": 2.2, "optB88-vdW": 2.13, "RPBE": 2.82, "range": "0.83 eV, 36% of their mean size (0.21 eV without RPBE)", "signs": "agree"}, "mean_of_all_copies_eV": {"rev-vdW-DF2": 1.63, "r²SCAN+rVV10": 1.79, "optB88-vdW": 1.77, "RPBE": 2.4}, "in_rev-vdW-DF2": {"copies_by_their_bonds": {"C to 2 Ru; C to 4 Ru": 4}, "bonds_to_the_slab_Å": {"C–Ru": "2.02 to 2.31"}, "to_the_nearest_other_copy_Å": "2.95 to 3.95", "mean_bader_charge_e": -0.73, "work_function_eV": 4.4, "largest_move_of_a_slab_atom_Å": 0.17, "the_last_copy's_wavenumbers_cm-1": "229 303 351 427 467 695 881 1256 3083", "structure_Å": "C 3.75 1.32 0.87; C 5.04 1.35 1.39; H 5.40 1.36 2.42; C 3.83 6.60 0.95; C 3.88 7.84 1.54; H 4.03 8.22 2.55; C -1.24 5.55 0.94; C 0.05 5.58 1.43; H 0.45 5.58 2.44; C -1.22 2.61 0.95; C 0.07 2.63 1.45; H 0.48 2.64 2.46"}}, {"copies": 5, "per_nm²": 5.4, "each_further_copy_eV": {"rev-vdW-DF2": 2.23, "r²SCAN+rVV10": 2.41, "optB88-vdW": 2.3, "RPBE": 3.02, "range": "0.79 eV, 32% of their mean size (0.18 eV without RPBE)", "signs": "agree"}, "mean_of_all_copies_eV": {"rev-vdW-DF2": 1.75, "r²SCAN+rVV10": 1.91, "optB88-vdW": 1.88, "RPBE": 2.52}, "in_rev-vdW-DF2": {"copies_by_their_bonds": {"C to 2 Ru; C to 4 Ru": 4, "C to 2 Ru; C to 3 Ru": 1}, "bonds_to_the_slab_Å": {"C–Ru": "1.92 to 2.31"}, "to_the_nearest_other_copy_Å": "2.94 to 3.31", "mean_bader_charge_e": -0.68, "work_function_eV": 4.32, "largest_move_of_a_slab_atom_Å": 0.14, "the_last_copy_is_bonded": "C to 2 Ru; C to 4 Ru", "the_last_copy's_wavenumbers_cm-1": "294 301 348 422 481 605 843 1309 3098", "structure_Å": "C 8.80 0.13 0.93; C 7.62 0.06 1.63; H 7.29 0.03 2.66; C 3.77 6.68 0.92; C 5.06 6.71 1.43; H 5.44 6.70 2.45; C 1.62 4.21 1.38; C 0.90 3.09 1.62; H 0.48 2.60 2.49; C -1.21 5.24 0.93; C -0.98 6.44 1.54; H -0.86 6.82 2.56; C 3.83 1.50 0.96; C 3.94 0.26 1.55; H 4.08 -0.15 2.55"}}, {"copies": 6, "per_nm²": 6.5, "each_further_copy_eV": {"rev-vdW-DF2": 2.47, "r²SCAN+rVV10": 2.81, "optB88-vdW": 2.62, "RPBE": 3.38, "range": "0.91 eV, 32% of their mean size (0.34 eV without RPBE)", "signs": "agree"}, "mean_of_all_copies_eV": {"rev-vdW-DF2": 1.87, "r²SCAN+rVV10": 2.06, "optB88-vdW": 2.0, "RPBE": 2.67}, "in_rev-vdW-DF2": {"copies_by_their_bonds": {"C to 2 Ru; C to 4 Ru": 6}, "bonds_to_the_slab_Å": {"C–Ru": "2.01 to 2.33"}, "to_the_nearest_other_copy_Å": "2.71 to 2.81", "mean_bader_charge_e": -0.62, "work_function_eV": 4.09, "largest_move_of_a_slab_atom_Å": 0.13, "the_last_copy's_wavenumbers_cm-1": "242 431 452 489 501 737 884 1281 3086", "structure_Å": "C 3.99 6.78 0.99; C 2.77 6.79 1.64; H 2.46 6.79 2.69; C -0.95 7.99 0.95; C -2.15 8.01 1.62; H -2.48 7.98 2.66; C 4.00 9.51 1.00; C 2.79 9.52 1.66; H 2.48 9.52 2.70; C -0.95 2.86 0.95; C -2.15 2.84 1.62; H -2.48 2.86 2.66; C 4.00 1.34 1.00; C 2.79 1.33 1.66; H 2.48 1.33 2.71; C 3.99 4.07 0.99; C 2.77 4.06 1.64; H 2.46 4.06 2.69"}}, {"copies": 7, "per_nm²": 7.6, "each_further_copy_eV": {"rev-vdW-DF2": 2.28, "r²SCAN+rVV10": 2.53, "optB88-vdW": 2.46, "RPBE": 3.21, "range": "0.93 eV, 35% of their mean size (0.25 eV without RPBE)", "signs": "agree"}, "mean_of_all_copies_eV": {"rev-vdW-DF2": 1.93, "r²SCAN+rVV10": 2.13, "optB88-vdW": 2.06, "RPBE": 2.74}, "in_rev-vdW-DF2": {"copies_by_their_bonds": {"C to 2 Ru; C to 4 Ru": 7}, "bonds_to_the_slab_Å": {"C–Ru": "2.03 to 2.32"}, "to_the_nearest_other_copy_Å": "2.71", "mean_bader_charge_e": -0.6, "work_function_eV": 3.92, "largest_move_of_a_slab_atom_Å": 0.12, "the_last_copy's_wavenumbers_cm-1": "242 438 460 500 507 743 886 1284 3082", "structure_Å": "C 8.89 2.72 0.99; C 7.67 2.72 1.64; H 7.35 2.72 2.69; C 4.01 1.36 0.99; C 2.79 1.36 1.64; H 2.48 1.36 2.69; C 4.01 4.07 0.99; C 2.79 4.07 1.64; H 2.48 4.07 2.69; C 8.89 0.01 0.99; C 7.67 0.01 1.64; H 7.35 0.00 2.69; C -0.87 5.43 0.99; C -2.09 5.43 1.64; H -2.40 5.43 2.69; C -0.87 8.14 0.99; C -2.09 8.14 1.64; H -2.40 8.14 2.69; C 4.01 6.78 0.99; C 2.79 6.78 1.64; H 2.48 6.78 2.69"}}, {"copies": 8, "per_nm²": 8.6, "each_further_copy_eV": {"rev-vdW-DF2": 4.77, "r²SCAN+rVV10": 5.11, "optB88-vdW": 4.91, "RPBE": 5.74, "range": "0.97 eV, 19% of their mean size (0.34 eV without RPBE)", "signs": "agree"}, "mean_of_all_copies_eV": {"rev-vdW-DF2": 2.28, "r²SCAN+rVV10": 2.5, "optB88-vdW": 2.42, "RPBE": 3.12}, "in_rev-vdW-DF2": {"copies_by_their_bonds": {"C to 2 Ru; C to 4 Ru": 6, "C to 1 Ru; C to 3 Ru": 1, "C to 3 Ru; C to 4 Ru": 1}, "bonds_to_the_slab_Å": {"C–Ru": "2.00 to 2.39"}, "to_the_nearest_other_copy_Å": "2.58 to 2.71", "mean_bader_charge_e": -0.59, "work_function_eV": 3.61, "largest_move_of_a_slab_atom_Å": 0.27, "the_last_copy_is_bonded": "C to 2 Ru; C to 4 Ru", "the_last_copy's_wavenumbers_cm-1": "340 393 466 512 533 738 864 1344 3060", "structure_Å": "C 1.35 9.58 1.43; C 1.60 8.51 2.15; H 1.51 7.99 3.10; C 8.74 0.02 0.84; C 9.98 0.07 1.43; H 10.26 0.10 2.49; C 3.61 6.73 1.00; C 4.89 6.67 1.48; H 5.33 6.70 2.47; C 4.04 4.05 0.98; C 2.85 4.13 1.66; H 2.54 4.15 2.71; C 8.90 2.75 0.98; C 7.75 2.69 1.71; H 7.48 2.68 2.77; C 3.95 1.44 0.95; C 2.81 1.40 1.71; H 2.56 1.42 2.78; C -0.75 5.41 1.03; C -1.98 5.40 1.66; H -2.29 5.40 2.71; C -0.90 8.08 0.90; C -2.01 8.12 1.70; H -2.23 8.09 2.77"}}, {"copies": 9, "per_nm²": 9.7, "each_further_copy_eV": {"rev-vdW-DF2": 4.71, "r²SCAN+rVV10": 5.08, "optB88-vdW": 4.65, "RPBE": 5.4, "range": "0.75 eV, 15% of their mean size (0.43 eV without RPBE)", "signs": "agree"}, "mean_of_all_copies_eV": {"rev-vdW-DF2": 2.55, "r²SCAN+rVV10": 2.79, "optB88-vdW": 2.67, "RPBE": 3.37}, "in_rev-vdW-DF2": {"copies_by_their_bonds": {"C to 2 Ru; C to 4 Ru": 6, "C to 3 Ru; C to 4 Ru": 1, "C to 1 Ru": 1, "C to 1 Ru; C to 3 Ru": 1}, "bonds_to_the_slab_Å": {"C–Ru": "2.00 to 2.35"}, "to_the_nearest_other_copy_Å": "2.57 to 2.68", "mean_bader_charge_e": -0.55, "work_function_eV": 3.85, "largest_move_of_a_slab_atom_Å": 0.32, "the_last_copy_is_bonded": "C to 2 Ru; C to 4 Ru", "the_last_copy's_wavenumbers_cm-1": "339 391 461 513 531 741 865 1352 3067", "structure_Å": "C -0.99 2.70 0.84; C 0.25 2.63 1.43; H 0.51 2.57 2.50; C -3.09 6.92 2.17; C -3.31 7.00 3.38; H -3.56 7.10 4.41; C -1.18 5.45 0.99; C 0.10 5.46 1.48; H 0.50 5.44 2.49; C 8.98 -0.02 0.97; C 7.82 0.05 1.70; H 7.57 0.06 2.77; C 3.93 1.31 0.90; C 2.85 1.25 1.72; H 2.61 1.16 2.79; C 4.11 6.80 0.99; C 2.93 6.81 1.69; H 2.68 6.82 2.75; C -1.22 8.18 0.94; C 0.04 8.26 1.46; H 0.44 8.26 2.48; C 6.25 2.63 1.42; C 6.47 3.73 2.12; H 6.33 4.33 3.01; C 3.98 4.13 0.93; C 2.89 4.09 1.75; H 2.69 4.13 2.82"}}, {"copies": 10, "per_nm²": 10.8, "each_further_copy_eV": {"rev-vdW-DF2": 5.25, "r²SCAN+rVV10": 5.65, "optB88-vdW": 5.19, "RPBE": 6.02, "range": "0.83 eV, 15% of their mean size (0.46 eV without RPBE)", "signs": "agree"}, "mean_of_all_copies_eV": {"rev-vdW-DF2": 2.82, "r²SCAN+rVV10": 3.07, "optB88-vdW": 2.92, "RPBE": 3.64}, "in_rev-vdW-DF2": {"copies_by_their_bonds": {"C to 2 Ru; C to 4 Ru": 4, "C to 3 Ru; C to 4 Ru": 3, "C to 1 Ru": 2, "C to 1 Ru; C to 3 Ru": 1}, "bonds_to_the_slab_Å": {"C–Ru": "1.99 to 2.51"}, "to_the_nearest_other_copy_Å": "2.46 to 2.73", "mean_bader_charge_e": -0.52, "work_function_eV": 3.86, "largest_move_of_a_slab_atom_Å": 0.41, "the_last_copy_is_bonded": "C to 2 Ru; C to 4 Ru", "the_last_copy's_wavenumbers_cm-1": "291 425 484 532 541 793 894 1362 3117", "structure_Å": "C 3.76 4.08 0.94; C 5.03 3.99 1.44; H 5.40 3.92 2.47; C -0.87 8.19 0.91; C -1.96 8.16 1.72; H -2.16 8.19 2.80; C 1.45 10.37 2.16; C 1.07 10.18 3.32; H 0.66 9.98 4.29; C 8.97 2.74 0.92; C 7.88 2.75 1.74; H 7.72 2.80 2.81; C 1.51 3.38 2.11; C 1.20 3.69 3.26; H 0.85 4.00 4.22; C 8.64 0.02 0.99; C 9.92 0.11 1.47; H 10.32 0.18 2.49; C 1.33 6.75 1.38; C 1.93 7.51 2.25; H 2.33 7.69 3.23; C 3.92 6.76 0.78; C 5.18 6.78 1.37; H 5.41 6.77 2.44; C -0.89 5.38 0.90; C -1.98 5.41 1.73; H -2.17 5.39 2.80; C 4.07 1.35 0.92; C 2.97 1.37 1.73; H 2.79 1.34 2.80"}}], "denser_layers": "The search stopped once further copies bound over 3.5 eV more weakly than a lone one on PET-MAD. Beyond 9 in the cell further copies bind over 3.5 eV more weakly than a lone one in rev-vdW-DF2, so those rows are forced packings. A real layer may saturate well before that.", "whether_the_methods_agree_on_further_copies": {"margin_eV": 0.05, "on_each_member's_sign": {"agree": 10, "disagree": 0}, "on_each_pair's_order": {"agree": 41, "disagree": 0, "too_close_to_tell": 4}}, "run_times": ["a search for a fragment's layers with the learned potential PET-MAD (89 atoms): 1,773 s on 16 vCPUs (Intel Xeon).", "anneals by molecular dynamics, and relaxations with a learned potential, and not DFT, 10 runs (59 to 86 atoms): 101 to 152 s each on one shared H100.", "relaxations with a learned potential, and not DFT, 10 runs (59 to 86 atoms): 1 to 3 s each on one shared H100.", "rev-vdW-DF2 relaxation of a slab in our DFT code, 41 runs (56 to 86 atoms): 27 to 328 s each on 16 vCPUs (AMD EPYC, Intel Xeon).", "rev-vdW-DF2 single point on a slab in our DFT code, with a search for lower electronic states, 12 runs (56 to 86 atoms): 19 to 1,008 s each on 16 vCPUs (AMD EPYC, Intel Xeon).", "r²SCAN+rVV10 single point on a slab in our DFT code, with a search for lower electronic states, 11 runs (56 to 86 atoms): 107 to 288 s each on 16 vCPUs (AMD EPYC, Intel Xeon).", "optB88-vdW single point on a slab in our DFT code, with a search for lower electronic states, 11 runs (56 to 86 atoms): 39 to 142 s each on 16 vCPUs (AMD EPYC, Intel Xeon).", "RPBE single point on a slab in our DFT code, with a search for lower electronic states, 11 runs (56 to 86 atoms): 29 to 128 s each on 16 vCPUs (AMD EPYC, Intel Xeon).", "rev-vdW-DF2 force constants of an adsorbate by finite differences in our DFT code, 10 runs (59 to 86 atoms): 195 to 867 s each on 16 vCPUs (AMD EPYC, Intel Xeon)."]}